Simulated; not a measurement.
{"formula": "ZrNiBC", "space_group": "P4/nmm", "property": "orbital make-up of the electronic states", "method": {"name": "r²SCAN, with Löwdin's projections of the states", "program": "our DFT code", "known_error": "In our tests on 61 crystals, our DFT code and VASP agreed within 0.05 eV on a centre and 1 point on a share nine times in ten, but another choice of orbitals often changes a share by 10 to 60% of itself, and typically moves a centre by 0.1 eV, or by 0.3 for an early metal's d and 0.7 for a metal's p."}, "notes": ["Our DFT code projects the states on free atoms' orbitals, made orthogonal by Löwdin's method, and our own script averages over energy, so counts and shares are approximate.", "A shell's centre is the mean energy of the middle 80% of its filled states, over all its element's atoms, and its marks are the means around their 10% and 90% points. Its count includes its share of the bonds, so a formally empty shell has one too.", "Energies are from the Fermi level, and states are counted down to −12 eV, or −17 for Zr 4d, B 2p and C 2p. A shell may have gaps between its marks, so its centre is a mean and needn't be a level. Weight in a distant band can pull a mark far out, and the centre too.", "Densities of states are of both spins, and are converged to about 5%, except beside narrow peaks and in dips. Those at the Fermi level are averaged over about 0.1 eV, so beside a steep edge they take in its tail.", "The rest of the states lies in shells that aren't named, such as most elements' outer s, or in no orbital, as between the atoms. Most metals' empty p shells aren't projected on, so their neighbours' counts and shares take in part of that weight."], "structure": {"origin_choice": 2, "cell": {"a": 3.381, "c": 7.459}, "sites": [["Zr", "2c", 0.25, 0.25, 0.3416], ["Ni", "2a", 0.75, 0.25, 0], ["B", "2c", 0.25, 0.25, 0.8416], ["C", "2c", 0.25, 0.25, 0.6373]], "relaxed_in": "r²SCAN", "starting_structure": "a calculated one, made by putting other elements into a structure from the Materials Project or the Crystallography Open Database and relaxing it with the learned potential PET-OMat"}, "values": {"filled_shells": {"Zr 4d": {"electrons_per_atom": 2.8, "centre_eV": -3.95, "lower_mark_eV": null, "upper_mark_eV": -0.9}, "Ni 3d": {"electrons_per_atom": 8.8, "centre_eV": -2.71, "lower_mark_eV": -5.0, "upper_mark_eV": -1.3}, "B 2p": {"electrons_per_atom": 2.6, "centre_eV": -5.11, "lower_mark_eV": null, "upper_mark_eV": -1.9}, "C 2p": {"electrons_per_atom": 3.3, "centre_eV": -4.18, "lower_mark_eV": -7.0, "upper_mark_eV": -1.7}}, "states_at_the_fermi_level_per_eV_per_atom": 0.48, "mean_states_per_eV_per_atom_in_ranges_from_the_fermi_level": {"−1.5 to 0 eV": 0.34, "−0.3 to 0 eV": 0.44, "0 to 0.3 eV": 0.43, "0 to 1.5 eV": 0.34}, "shares_at_the_fermi_level_percent": {"Ni 3d": 41, "Zr 4d": 29, "B 2p": 12, "C 2p": 8, "the rest": 11}, "states_at_the_fermi_level_per_eV_per_atom_of_its_element": {"Zr 4d": 0.56, "Ni 3d": 0.77, "B 2p": 0.22, "C 2p": 0.14}}, "ground_state": {"method": "r²SCAN", "program": "our DFT code", "energy_above_hull_meV_per_atom": 0, "magnetic_order": "none"}, "notes_on_the_results": {"notes": ["Part of Zr 4d lies far down, among the s bands, which pull its lower mark down to −9.6 eV, so that isn't given as a value.", "Part of B 2p lies far down, among the s bands, which pull its lower mark down to −9.9 eV, so that isn't given as a value.", "Within 1.5 eV of the Fermi level the density of states, per eV and atom and averaged over about 0.1 eV, is highest (0.93) at the lower end of that range. Within 1.5 eV of the Fermi level it is lowest (0.12) at −0.75 eV."]}, "run_times": {"this_property": ["Our DFT code, r²SCAN single point with density of states (8 atoms, 605 k-points, 3,249-point k-mesh for the density of states): 30 s on 4 vCPUs (AMD EPYC)."]}}